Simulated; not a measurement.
{"formula": "Na4CdSi2Se6", "space_group": "C2", "property": "spin–orbit splittings at the band edges", "method": {"name": "r²SCAN with spin–orbit coupling", "program": "dft", "known_error": "In our tests on 11 semiconductors with no atom heavier than tellurium, r²SCAN's split-off energies were typically 5% under the measured ones (in Carrier and Wei, arXiv:cond-mat/0403409), while its gaps are usually too narrow, and its spin splittings have had only one test against measurement (Sakano et al., arXiv:1205.3005)."}, "notes": ["The bands, and so the gap, were made self-consistent with spin–orbit coupling, with no atom moved.", "Coordinates of k are in the reciprocal axes of the conventional cell.", "The remaining notes are on the crystal's structure and ground state.", "The gap in r²SCAN is typically 20 to 30% too narrow, by our tests."], "structure": {"cell": {"a": 7.761, "b": 11.962, "c": 7.052, "beta": 106.95}, "sites": [["Na", "2a", 0, 0, 0], ["Na", "2a", 0, 0.3117, 0], ["Na", "2a", 0, 0.6449, 0], ["Na", "2b", 0, 0.4702, 0.5], ["Cd", "2b", 0, 0.8333, 0.5], ["Si", "4c", 0.1567, 0.1521, 0.5546], ["Se", "4c", 0.2353, 0.991, 0.7372], ["Se", "4c", 0.2401, 0.8055, 0.2546], ["Se", "4c", 0.2403, 0.6588, 0.7159]], "relaxed_in": "r²SCAN", "starting_structure": "a guess, made by putting other elements into another crystal's structure, and relaxing or resizing it with learned potentials"}, "values": {"r²SCAN_gap_without_the_coupling_eV": 2.8, "r²SCAN_gap_with_the_coupling_eV": 2.78, "valence_top_at": "near k = (0.42, 0, −0.58)", "conduction_bottom_at": "Γ", "valence_spin_splitting_meV": 26, "conduction_spin_splitting_meV": 0, "conduction_spin_splitting_coefficient_α_eV_Å": "under 0.05"}, "ground_state": {"method": "r²SCAN", "program": "dft", "energy_above_hull_meV_per_atom": 0, "magnetic_order": "none"}, "notes_on_the_results": {"notes": ["Without the coupling, neither edge is a threefold level that lies clear of the other bands, so no split-off energy is given.", "Spins at the valence edge: the band's two branches lie 26 meV apart, with their spins roughly along [1 0 1]. The edge is a valley away from the k-points at which time reversal makes them meet, so it has no linear coefficient. Of such points the band comes nearest to the edge at the zone-boundary point k = (0.5, 0.5, −0.5), 99 meV lower, near which its branches part by 2αk, with α of 0.27 eV Å along [1 −3 2] and next to nothing across it.", "Spins at the conduction edge: the band's two branches lie within 1 meV of each other. Near Γ they have no splitting that is linear in k, or one with a coefficient under 0.05 eV Å. The fit gives about 0.046, which is too small to be resolved here."]}, "run_times": {"this_property": ["r²SCAN+SOC single point with band energies (13 atoms, 30 k-points, with a search for the band edges over many further k-points): 57 s on 16 vCPUs (AMD EPYC)."]}}